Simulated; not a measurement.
{"formula": "Na4Ga3Si3O12Cl", "space_group": "P-43n", "property": "phonon spectrum", "method": {"name": "harmonic phonons by finite displacements in r²SCAN", "program": "The DFT code for the forces and phonopy 4.13 for the interpolation, with our own scripts for the force constants and sums", "known_error": "In our tests of r²SCAN on insulators without moments, the highest optical frequency at Γ, without any longitudinal shift, was typically 1.3% from the measured one (91 crystals) and the entropy at 298 K 1.2% (62), with nine in ten within about 6 and 4%, but one soft polar mode was 30% too low."}, "notes": ["The force constants are from frozen waves at 4 distinct wavevectors, on a superlattice that is at least 17 Å across.", "The LO–TO splitting is from Born charges and ε∞ found by perturbation theory with r²SCAN.", "The sums over the modes are given whether or not the crystal survives to each temperature, and leave out anharmonicity and thermal expansion.", "An instability between the calculated wavevectors could be missed, as could a weak one to a uniform strain.", "The Debye temperature is that of a Debye spectrum with the same mean frequency, and can lie far from the usual one, which rests on the sound waves.", "The dispersion's lines are in the reciprocal axes of the conventional cell, and run from Γ up to the wave that doubles the primitive cell. A point with * is interpolated, which is least sure for the lowest branches, and can make a real mode imaginary. At ζ = 0 the longitudinal modes have their shift for that direction. Only the lowest and the highest modes are listed, and … stands for the rest.", "The remaining notes are on the crystal's structure and ground state.", "The gap in r²SCAN is typically 20 to 30% too narrow, by our tests."], "structure": {"cell": {"a": 8.942}, "sites": [["Na", "8e", 0.1731, 0.1731, 0.1731], ["Ga", "6c", 0.25, 0.5, 0], ["Si", "6d", 0.25, 0, 0.5], ["O", "24i", 0.0738, 0.3663, 0.6507], ["Cl", "2a", 0, 0, 0]], "relaxed_in": "r²SCAN", "starting_structure": "a calculated one from the Materials Project"}, "values": {"has_imaginary_modes": false, "highest_frequency_cm-1": 1051, "optical_frequencies_at_gamma_cm-1": [76, 76, 76, 82, 82, 82, 84, 84, 84, 106, 106, 106, 112, 112, 112, 116, 116, 116, 122, 122, 143, 143, 143, 145, 166, 166, 166, 182, 182, 182, 184, 184, 186, 186, 186, 187, 187, 187, 189, 200, 200, 200, 212, 212, 212, 213, 213, 213, 213, 226, 226, 232, 232, 232, 244, 244, 244, 262, 262, 262, 269, 269, 272, 292, 292, 292, 317, 318, 318, 333, 333, 333, 346, 346, 346, 349, 349, 349, 355, 355, 355, 452, 452, 452, 479, 480, 480, 483, 483, 483, 487, 487, 495, 550, 550, 561, 561, 561, 583, 608, 608, 608, 632, 632, 632, 642, 642, 642, 644, 644, 644, 920, 925, 925, 925, 939, 939, 939, 939, 939, 939, 943, 943, 945, 951, 951, 951, 957, 957, 957, 1023, 1023, 1051, 1051, 1051], "frequencies_at_zone_boundary_cm-1": {"M": [52, 56, 56, 58, 72, 75, 75, 80, 88, 88, 90, 90, 90, 93, 105, 108, 113, 113, 116, 125, 125, 128, 138, 138, 138, 153, 153, 153, 157, 158, 158, 160, 168, 174, 180, 187, 187, 188, 188, 188, 189, 202, 206, 206, 208, 208, 211, 213, 213, 216, 216, 220, 222, 222, 225, 235, 237, 241, 241, 260, 265, 266, 274, 274, 279, 281, 293, 296, 302, 302, 304, 317, 323, 338, 338, 338, 340, 348, 348, 356, 356, 359, 359, 360, 449, 466, 471, 471, 472, 480, 485, 485, 486, 486, 489, 489, 550, 552, 557, 557, 569, 574, 606, 620, 620, 621, 628, 631, 631, 638, 646, 646, 658, 658, 919, 923, 927, 927, 929, 939, 941, 941, 943, 944, 946, 947, 950, 950, 952, 952, 958, 958, 1014, 1033, 1039, 1043, 1043, 1049], "X": [57, 57, 58, 58, 79, 79, 84, 84, 86, 86, 89, 89, 102, 102, 102, 102, 102, 102, 109, 109, 123, 123, 130, 130, 139, 139, 157, 157, 164, 164, 171, 171, 174, 174, 188, 188, 191, 191, 194, 194, 195, 195, 201, 201, 208, 208, 210, 210, 212, 212, 213, 213, 222, 222, 231, 231, 244, 244, 250, 250, 263, 263, 268, 268, 277, 277, 295, 295, 302, 302, 315, 315, 325, 325, 343, 343, 346, 346, 353, 353, 356, 356, 362, 362, 452, 452, 467, 467, 481, 481, 484, 484, 486, 486, 491, 491, 552, 552, 563, 563, 569, 569, 605, 605, 626, 626, 630, 630, 642, 642, 647, 647, 649, 649, 924, 924, 924, 924, 939, 939, 940, 940, 941, 941, 943, 943, 951, 951, 956, 956, 956, 956, 1017, 1017, 1043, 1043, 1050, 1050], "R": [67, 67, 67, 67, 79, 79, 79, 79, 79, 79, 86, 86, 86, 86, 86, 86, 130, 130, 130, 130, 133, 133, 133, 133, 133, 133, 141, 141, 167, 167, 167, 167, 167, 167, 182, 182, 188, 188, 188, 188, 188, 188, 208, 208, 208, 208, 208, 208, 215, 215, 215, 215, 221, 221, 241, 241, 241, 241, 241, 241, 273, 273, 273, 273, 273, 273, 304, 304, 304, 304, 304, 304, 340, 340, 340, 340, 340, 340, 343, 343, 356, 356, 356, 356, 470, 470, 470, 470, 470, 470, 486, 486, 486, 486, 486, 486, 558, 558, 558, 558, 558, 558, 625, 625, 625, 625, 625, 625, 631, 631, 631, 631, 666, 666, 926, 926, 926, 926, 926, 926, 945, 945, 945, 945, 945, 945, 949, 949, 949, 949, 959, 959, 1037, 1037, 1037, 1037, 1037, 1037]}, "dispersion_cm-1": {"(ζ, 0, 0)": {"ζ = 0": [0, 0, 0, 76, 76, 76, 82, 82, 84, 84, 84, 86, 106, 106, 106, 112, 112, 112, 116, 116, 118, 122, 122, 143, 143, 143, 145, 166, 166, 166, 182, 182, 182, "…", 951, 951, 957, 957, 957, 1023, 1023, 1023, 1051, 1051, 1051], "ζ = 1/4*": [30, 30, 50, 73, 73, 76, 82, 82, 85, 87, 87, 88, 98, 103, 103, 107, 108, 108, 112, 116, 116, 125, "…", 1017, 1021, 1033, 1049, 1050, 1050], "ζ = 1/2": [57, 57, 58, 58, 79, 79, 84, 84, 86, 86, 89, 89, 102, 102, 102, 102, 103, 103, 109, 109, 123, 123, 130, 130, 139, 139, 157, 157, 164, 164, "…", 956, 956, 956, 956, 1017, 1017, 1043, 1043, 1050, 1050]}, "(ζ, ζ, 0)": {"ζ = 0": [0, 0, 0, 76, 76, 76, 82, 82, 84, 84, 84, 86, 106, 106, 106, 112, 112, 112, 116, 116, 118, 122, 122, 143, 143, 143, 145, 166, 166, 166, 182, 182, 182, "…", 951, 951, 957, 957, 957, 1023, 1023, 1023, 1051, 1051, 1051], "ζ = 1/4*": [32, 41, 63, 73, 75, 76, 78, 83, 83, 87, 89, 93, 94, 97, 101, "…", 1028, 1029, 1047, 1049, 1050], "ζ = 1/2": [52, 56, 56, 58, 72, 75, 75, 80, 88, 88, 90, 91, 91, 93, 105, 108, 113, 113, 116, 125, 125, "…", 1014, 1033, 1039, 1043, 1043, 1049]}, "(ζ, ζ, ζ)": {"ζ = 0": [0, 0, 0, 76, 76, 76, 82, 82, 84, 84, 84, 86, 106, 106, 106, 112, 112, 112, 116, 116, 118, 122, 122, 143, 143, 143, 145, 166, 166, 166, 182, 182, 182, "…", 951, 951, 957, 957, 957, 1023, 1023, 1023, 1051, 1051, 1051], "ζ = 1/4*": [43, 43, 65, 65, 74, 74, 80, 84, 84, 86, 91, 94, 96, 98, 98, 101, 101, 114, 114, 122, 122, 131, "…", 958, 1026, 1026, 1026, 1047, 1047, 1049], "ζ = 1/2": [67, 67, 67, 67, 79, 79, 79, 79, 79, 79, 86, 86, 86, 86, 86, 86, 130, 130, 130, 130, 133, 133, 133, 133, 133, 133, 141, 141, 167, 167, 167, 167, 167, 167, 182, 182, 188, 188, 188, 188, 188, 188, 208, 208, 208, 208, 208, 208, 215, 215, 215, 215, 221, 221, 241, 241, 241, 241, 241, 241, 273, 273, 273, 273, 273, 273, 304, 304, 304, 304, 304, 304, "…", 926, 926, 926, 926, 926, 926, 945, 945, 945, 945, 945, 945, 949, 949, 949, 949, 959, 959, 1037, 1037, 1037, 1037, 1037, 1037]}}, "density_of_states": {"bin_width_cm-1": 100, "percent_of_modes": [10, 20, 19, 11, 9, 4, 9, 0, 0, 13, 4]}, "mean_frequency_cm-1": 412, "mean_frequency_by_element_cm-1": {"Na": 188, "Ga": 259, "Si": 595, "O": 502, "Cl": 129}, "debye_temperature_of_the_mean_frequency_K": 790, "widest_gap_cm-1": 253, "branch_groups": [{"branches": 84, "range_cm-1": [0, 376], "kinetic_energy_percent": {"O": 40, "Na": 28, "Ga": 18}}, {"branches": 12, "range_cm-1": [449, 495], "kinetic_energy_percent": {"O": 77, "Si": 14}}, {"branches": 6, "range_cm-1": [548, 583], "kinetic_energy_percent": {"O": 68, "Si": 18, "Ga": 14}}, {"branches": 12, "range_cm-1": [605, 666], "kinetic_energy_percent": {"O": 64, "Si": 27}}, {"branches": 18, "range_cm-1": [919, 959], "kinetic_energy_percent": {"O": 76, "Si": 23}}, {"branches": 6, "range_cm-1": [1014, 1051], "kinetic_energy_percent": {"O": 67, "Si": 33}}], "zero_point_energy_meV_per_atom": 76.6, "vibrational_free_energy_meV_per_atom": {"50 K": 76, "100 K": 75, "200 K": 65, "298 K": 48, "600 K": -38, "1000 K": -206}, "vibrational_entropy_J_per_K_mol_atoms": {"50 K": 1.6, "100 K": 5.5, "200 K": 13.4, "298 K": 19.8, "600 K": 34.0, "1000 K": 45.9}, "isochoric_heat_capacity_J_per_K_mol_atoms": {"50 K": 3.3, "100 K": 8.3, "200 K": 14.4, "298 K": 17.9, "600 K": 22.3, "1000 K": 23.9}, "isochoric_specific_heat_at_298_K_J_per_g_K": 0.67, "mean_on_site_force_constant_N_per_m": {"Na": 54, "Ga": 412, "Si": 748, "O": 326, "Cl": 42}, "rms_displacement_along_one_axis_at_298_K_Å": {"Na": 0.128, "Ga": 0.086, "Si": 0.082, "O": 0.108, "Cl": 0.145}, "rms_displacement_along_one_axis_at_0_K_Å": {"Na": 0.068, "Ga": 0.04, "Si": 0.043, "O": 0.06, "Cl": 0.067}}, "ground_state": {"method": "r²SCAN", "program": "dft", "energy_above_hull_meV_per_atom": 0, "magnetic_order": "none"}, "notes_on_the_results": {"notes": ["The optical frequencies at Γ are without the shift of the longitudinal modes, which takes none above the highest.", "The zone's boundary is listed only where a wave doubles the cell. The softest mode there has 32% of its kinetic energy on O, 21% on Ga, 19% on Cl, 17% on Na and 11% on Si. Cl moves furthest."]}, "run_times": {"this_property": ["r²SCAN single point (46 atoms, 16 k-points): 29 s on 4 vCPUs (AMD EPYC).", "r²SCAN single point, 56 runs: from 12 s (46 atoms, 16 k-points) to 58 s (92 atoms, 8 k-points) on 16 vCPUs, summing to 24 min.", "r²SCAN DFPT permittivity and Born charges with their ground state (46 atoms, 3×3×3 k-mesh, further k-points of its own for the field's response): 26 s on 16 vCPUs (AMD EPYC).", "phonopy, phonon spectrum and thermal properties from given force constants (46 atoms): 5 s on 4 vCPUs (AMD EPYC).", "phonopy, phonon density of states from given force constants (46 atoms): 3 s on 4 vCPUs (AMD EPYC).", "phonopy, phonon dispersion from given force constants (46 atoms): 3 s on 4 vCPUs (AMD EPYC).", "Together these used 6.7 vCPU-hours."]}}